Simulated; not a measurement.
{"formula": "BiO(IO3)", "space_group": "Pca2_1", "property": "relaxed structure and ground state", "method": {"name": "optB86b-vdW", "program": "VASP 6.6.1", "in_general": "The crystal is relaxed with density functional theory in VASP, a plane-wave PAW code, using optB86b-vdW, a nonlocal van der Waals functional, with spin. DFT starts from a learned potential's guess (PET-MAD or PET-OMat) where that lies near the starting structure, and from the starting structure too where the guess goes far. A few collinear magnetic orders are tried wherever a moment survives, and the relaxation keeps the starting symmetry unless such an order lowers it. All this is at 0 K, for perfectly ordered crystals, without zero-point energy, spin–orbit coupling or a Hubbard U. VASP gives the energies, forces and stresses, and our own optimiser moves the atoms and the cell, with the stress corrected for the finite cutoff.", "caveats": ["Spin–orbit coupling, which is left out, may narrow this gap. In our tests on 266 insulators with bismuth, pooled over methods from PBE and r²SCAN to hybrids and G₀W₀, it took 0.45 eV off the gap in the median, and up to 1.7."]}, "structure": {"cell": {"a": 5.643, "b": 11.053, "c": 5.721}, "sites": [["Bi", "4a", 0.0139, 0.1108, 0], ["I", "4a", 0.0012, 0.3693, 0.48], ["O", "4a", 0.1157, 0.2184, 0.3902], ["O", "4a", 0.1533, 0.7004, 0.2344], ["O", "4a", 0.2424, -0.001, 0.7396], ["O", "4a", 0.2392, 0.4339, 0.1371]], "relaxed_in": "optB86b-vdW", "starting_structure": "a measured one from the Crystallography Open Database", "before_relaxation": {"space_group": "Pca2_1", "cell": {"a": 5.658, "b": 11.039, "c": 5.748}, "sites": [["Bi", "4a", 0.0209, 0.1104, 0], ["I", "4a", 0.0023, 0.3671, 0.4755], ["O", "4a", 0.1206, 0.2196, 0.3801], ["O", "4a", 0.152, 0.7021, 0.2179], ["O", "4a", 0.2336, 0.0032, 0.7279], ["O", "4a", 0.2474, 0.4328, 0.1276]]}}, "values": {"volume_Å3_per_atom": 14.87, "density_g_per_cm3": 7.44, "formation_energy_eV_per_atom": -0.892, "band_gap_eV": 2.27, "least_direct_gap_eV": 2.49, "magnetic_order": "none"}, "measured": ["Measured at an unlisted temperature: a = 5.658 Å, b = 11.039 Å and c = 5.748 Å (Nguyen et al., Journal of the American Chemical Society, 2011; COD 4106584). The relaxed volume is 0.6% smaller. In the measured cell, the relaxed fractional coordinates put every atom within 0.07 Å of its measured place."], "notes_on_the_results": {"notes": ["Relaxed BiO(IO₃): space group Pca2_1, 24 atoms in the primitive cell, 14.87 Å³ per atom, 7.44 g/cm³", "Neighbours: Bi has 7 O at 2.30 to 2.75 Å [1 more O at 3.21 Å]. I has 5 O (3 at 1.86, 1 at 2.48 and 1 at 2.53 Å) [IO₃ trigonal pyramid]. O1 has 1 I at 1.86 Å and 2 Bi at 2.49 and 2.59 Å. O2 has 1 I at 1.86 Å and 1 Bi at 2.75 Å (I–O–Bi 126°). O3 has 4 Bi (1 at 2.30, 2 at 2.33 and 1 at 2.46 Å). O4 has 2 I at 1.86 and 2.48 Å (134° apart). The shortest Bi–Bi distance is 3.74 Å.", "The strongest bonds, judged by their lengths, form layers, and the shortest contact between those is I–O at 2.72 Å.", "Formation energy: −0.892 eV per atom, from rhombohedral Bi (space group R-3m), solid I₂ (space group Cmce) and O₂ molecules.", "Magnetism: no moments survive from a start with parallel spins.", "Band gap (optB86b-vdW): 2.27 eV, indirect, from a point near k = (0.39, 0.5, 0) to the zone-boundary point k = (0, 0.5, 0). The least direct gap is 2.49 eV, at a point near k = (0.06, 0.5, 0). Spin–orbit coupling, which is left out, may narrow this gap. In our tests on 266 insulators with bismuth, pooled over methods from PBE and r²SCAN to hybrids and G₀W₀, it took 0.45 eV off the gap in the median, and up to 1.7. Here k is in the reciprocal axes of the conventional cell."]}, "run_times": {"this_calculation": ["VASP, optB86b-vdW single point (24 atoms, 18 k-points, spin-polarised, light settings): 3.0 min on 32 vCPUs (AMD EPYC).", "The learned potential PET-OMat, finite-difference Hessian to precondition DFT's relaxation, 2 runs (24 atoms): 12 to 13 s each on 4 vCPUs (AMD EPYC).", "VASP, optB86b-vdW relaxation, 2 runs (24 atoms): 5.4 min (18 k-points, 5 steps) and 6.0 min (64 k-points, 3 steps) on 32 vCPUs.", "VASP, optB86b-vdW single point with band energies (24 atoms, 24 k-points, bands at 152 k-points): 7.4 min on 32 vCPUs (Intel Xeon).", "Together these used 12 vCPU-hours."]}}